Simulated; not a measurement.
{"formula": "Zr3RhIrIn3", "space_group": "P-6", "property": "relaxed structure and formation energy", "method": {"name": "r²SCAN", "program": "dft", "known_error": "On alloys and other crystals with few anions or none in our tests, it missed measured formation enthalpies by 0.05 eV per atom and volumes by 1.5% on average. Its competing phases and elements may have used one too. Put on one zero, their energies agreed within 0.13 meV per atom in nine of ten, but about one magnetic run in fifty ended in another state."}, "notes": ["A learned potential took the relaxation's first steps, and DFT finished it. No distortion of lower symmetry was looked for, except any that an order of spins or orbitals brings, so the crystal may be unstable against one.", "The values with spin–orbit coupling rest on a further run, with no atom moved. All the others leave it out.", "The hull is built from a list of measured and predicted phases of these elements, in the same method. Most of those were relaxed by a learned potential and then loosely by DFT, which in a few left the potential's cell as it was.", "In our tests the cohesive energies of 22 transition metals missed by 0.4 eV per atom on average, and a compound carries its elements' errors in proportion.", "The states at the Fermi level are averaged over about 0.1 eV.", "The formation energy is relative to ω-Zr (lower in r²SCAN than its usual form), fcc Rh, fcc Ir and tetragonal In.", "Our list of phases has no other structure of this formula, so none was compared."], "structure": {"cell": {"a": 7.469, "c": 3.33}, "sites": [["Zr", "3j", 0.0911, 0.3353, 0], ["Rh", "1b", 0, 0, 0.5], ["Ir", "1d", "1/3", "2/3", 0.5], ["In", "3k", 0.4332, 0.3304, 0.5]], "relaxed_in": "r²SCAN", "before_relaxation": {"source": "a calculated one from the Open Quantum Materials Database", "space_group": "P-6", "cell": {"a": 7.51, "c": 3.341}, "sites": [["Zr", "3j", 0.0892, 0.3351, 0], ["Rh", "1b", 0, 0, 0.5], ["Ir", "1d", "1/3", "2/3", 0.5], ["In", "3k", 0.4333, 0.3315, 0.5]]}}, "values": {"formation_energy_eV_per_atom": -0.716, "energy_above_hull_meV_per_atom": 0, "cohesive_energy_eV_per_atom": 5.32, "band_gap_eV": 0.0, "states_at_fermi_level_per_eV_per_atom": 0.34, "unenhanced_sommerfeld_coefficient_mJ_per_K2_per_mol_of_atoms": 0.81, "density_g_per_cm3": 9.42, "volume_Å3_per_atom": 20.11, "magnetic_order": "none", "formation_energy_with_spin_orbit_eV_per_atom": -0.717, "band_gap_with_spin_orbit_eV": 0.0, "states_at_fermi_level_with_spin_orbit_per_eV_per_atom": 0.34, "dimensions_of_bonding": 3, "is_polar": false, "nearest_neighbours_Å": {"Zr–Ir": 2.77, "Zr–Rh": 2.79, "Rh–In": 2.93}, "neighbours": {"Zr": "2 Ir at 2.77 Å, 2 Rh at 2.79 Å, 6 In (2 at 3.07, 2 at 3.20 and 2 at 3.22 Å) and 2 Zr at 3.33 Å", "Rh": "6 Zr at 2.79 Å, 3 In at 2.93 Å and 2 Rh at 3.33 Å", "Ir": "6 Zr at 2.77 Å and 3 In at 2.96 Å", "In": "1 Rh at 2.93 Å, 1 Ir at 2.96 Å, 4 In (2 at 3.00 and 2 at 3.33 Å) and 6 Zr (2 at 3.07, 2 at 3.20 and 2 at 3.22 Å)"}, "shortest_distances_of_other_pairs_Å": {"Ir–Ir": 3.33}, "lowest_mixture_of_other_formulas": [{"formula": "Zr3Ir2In3", "space_group": "P-62m", "share_of_atoms": 0.5, "formation_energy_eV_per_atom": -0.732, "structure_is_from": "OQMD"}, {"formula": "Zr3Rh2In3", "space_group": "P-62m", "share_of_atoms": 0.5, "formation_energy_eV_per_atom": -0.697, "structure_is_by_analogy": true}], "energy_above_that_mixture_meV_per_atom": -2}, "notes_on_the_results": {"notes": ["No lower state came from starting with parallel or opposed spins."]}, "run_times": {"relaxation_and_ground_state": ["The learned potential PET-MAD, first guess at the structure, which DFT may not use (8 atoms): 13 s on 4 vCPUs (Intel Xeon).", "r²SCAN single point, 9 runs (8 atoms): from 11 s (275 k-points, light settings) to 24 s (735 k-points) on 4 vCPUs (AMD EPYC), summing to 2.6 min.", "r²SCAN single point, 3 runs (16 atoms, spin-polarised, light settings): from 15 s (150 k-points) to 57 s (198 k-points) on 16 vCPUs (AMD EPYC), summing to 2.1 min.", "r²SCAN relaxation, 2 runs (8 atoms, 4 steps): 11 s (275 k-points) and 14 s (735 k-points) on 16 vCPUs (AMD EPYC).", "r²SCAN single point with band energies (8 atoms, 324 k-points, bands at 170 k-points): 14 s on 16 vCPUs (AMD EPYC).", "r²SCAN single point with density of states (8 atoms, 144 k-points, 1,152-point k-mesh for the density of states): 22 s on 4 vCPUs (AMD EPYC).", "r²SCAN+SOC single point with density of states (8 atoms, 144 k-points, 1,152-point k-mesh for the density of states): 17 s on 16 vCPUs (AMD EPYC).", "Together these used 61 vCPU-minutes."]}}